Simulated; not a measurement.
{"formula": "Ta2V3Si", "space_group": "P6_3/mmc", "property": "shifts of the vibrations at Γ with pressure", "method": {"name": "harmonic modes at Γ, from force constants by perturbation theory in r²SCAN, in cells with 2% less and more volume, with the shape and atoms relaxed", "program": "The DFT code, with our own scripts for the modes and their slopes", "known_error": "In our only test on a metal, Sb, the slope was nearly twice the measured one, while in 14 insulators without moments, half of 62 measured slopes, all under 10 cm⁻¹ per GPa, were met within 0.4."}, "notes": ["A Grüneisen parameter is −d ln ν/d ln V, and a slope is that times the frequency over the bulk modulus, both at zero pressure and 0 K.", "In our tests, two codes' Grüneisen parameters differed by up to 0.15 for lines above 170 cm⁻¹, and mostly by up to 0.4 for those from 90 to 150, and none under 90 was compared. For a line near 90 cm⁻¹ that pressure softens fast, they were −5.9 and −4.4.", "In our tests on 20 non-magnetic metals in r²SCAN, 1.5 times the k-points along each axis changed the highest line's Grüneisen parameter by 3% or less in 18, and by 10 and 14% in the other two.", "The k-points can move a metal's low modes far: in our tests a denser mesh raised one by half in one metal, and made a large imaginary one real in another.", "The values leave out spin–orbit coupling."], "caution": "Some of these results are doubtful; see the notes after them.", "structure": {"cell": {"a": 4.915, "c": 8.349}, "sites": [["Ta", "4f", "1/3", "2/3", 0.0616], ["V", "6h", 0.8292, 0.6584, 0.25], ["Si", "2a", 0, 0, 0]], "relaxed_in": "r²SCAN", "starting_structure": "a calculated one from the Materials Project"}, "values": {"highest_mode_slope_cm-1_per_GPa": 3.4, "highest_mode_gruneisen_parameter": 1.59, "least_gruneisen_parameter_of_modes_from_50_cm-1": 0.94, "modes": [{"frequency_cm-1": 88, "symmetry": "E2u", "allowed_in": "neither Raman nor infrared", "gruneisen_parameter": 1.6, "slope_cm-1_per_GPa": 0.7, "kinetic_energy_and_motion": "Ta 97%"}, {"frequency_cm-1": 127, "symmetry": "E2g", "allowed_in": "Raman", "gruneisen_parameter": 1.7, "slope_cm-1_per_GPa": 1.1, "kinetic_energy_and_motion": "Ta 71%, V 29%"}, {"frequency_cm-1": 135, "symmetry": "B2u", "allowed_in": "neither Raman nor infrared", "gruneisen_parameter": 2.2, "slope_cm-1_per_GPa": 1.5, "kinetic_energy_and_motion": "Ta 100%"}, {"frequency_cm-1": 138, "symmetry": "B1g", "allowed_in": "neither Raman nor infrared", "gruneisen_parameter": 1.8, "slope_cm-1_per_GPa": 1.2, "kinetic_energy_and_motion": "Ta 100%"}, {"frequency_cm-1": 146, "symmetry": "A1g", "allowed_in": "Raman", "gruneisen_parameter": 2.2, "slope_cm-1_per_GPa": 1.6, "kinetic_energy_and_motion": "Ta 100%"}, {"frequency_cm-1": 146, "symmetry": "E1g", "allowed_in": "Raman", "gruneisen_parameter": 2.2, "slope_cm-1_per_GPa": 1.6, "kinetic_energy_and_motion": "Ta 99%"}, {"frequency_cm-1": 175, "symmetry": "E1u", "allowed_in": "infrared", "gruneisen_parameter": 2.61, "slope_cm-1_per_GPa": 2.2, "kinetic_energy_and_motion": "V 62%, Ta 33%"}, {"frequency_cm-1": 175, "symmetry": "E2g", "allowed_in": "Raman", "gruneisen_parameter": 2.41, "slope_cm-1_per_GPa": 2.1, "kinetic_energy_and_motion": "V 71%, Ta 29%"}, {"frequency_cm-1": 191, "symmetry": "A2g", "allowed_in": "neither Raman nor infrared", "gruneisen_parameter": 1.48, "slope_cm-1_per_GPa": 1.4, "kinetic_energy_and_motion": "V 100%"}, {"frequency_cm-1": 201, "symmetry": "A2u", "allowed_in": "infrared", "gruneisen_parameter": 1.73, "slope_cm-1_per_GPa": 1.7, "kinetic_energy_and_motion": "V 55%, Ta 33%"}, {"frequency_cm-1": 209, "symmetry": "E2u", "allowed_in": "neither Raman nor infrared", "gruneisen_parameter": 2.57, "slope_cm-1_per_GPa": 2.6, "kinetic_energy_and_motion": "Si 68%, V 29%"}, {"frequency_cm-1": 212, "symmetry": "B1u", "allowed_in": "neither Raman nor infrared", "gruneisen_parameter": 0.94, "slope_cm-1_per_GPa": 1.0, "kinetic_energy_and_motion": "V 100%"}, {"frequency_cm-1": 245, "symmetry": "E1u", "allowed_in": "infrared", "gruneisen_parameter": 1.4, "slope_cm-1_per_GPa": 1.7, "kinetic_energy_and_motion": "V 61%, Si 39%"}, {"frequency_cm-1": 248, "symmetry": "E1g", "allowed_in": "Raman", "gruneisen_parameter": 2.18, "slope_cm-1_per_GPa": 2.7, "kinetic_energy_and_motion": "V 99%"}, {"frequency_cm-1": 250, "symmetry": "E2g", "allowed_in": "Raman", "gruneisen_parameter": 1.53, "slope_cm-1_per_GPa": 1.9, "kinetic_energy_and_motion": "V 100%"}, {"frequency_cm-1": 269, "symmetry": "B1g", "allowed_in": "neither Raman nor infrared", "gruneisen_parameter": 1.51, "slope_cm-1_per_GPa": 2.0, "kinetic_energy_and_motion": "V 100%"}, {"frequency_cm-1": 300, "symmetry": "E1u", "allowed_in": "infrared", "gruneisen_parameter": 1.65, "slope_cm-1_per_GPa": 2.4, "kinetic_energy_and_motion": "Si 50%, V 50%; stretches V–Si"}, {"frequency_cm-1": 320, "symmetry": "B2u", "allowed_in": "neither Raman nor infrared", "gruneisen_parameter": 1.3, "slope_cm-1_per_GPa": 2.0, "kinetic_energy_and_motion": "V 67%, Si 33%"}, {"frequency_cm-1": 348, "symmetry": "E2u", "allowed_in": "neither Raman nor infrared", "gruneisen_parameter": 1.41, "slope_cm-1_per_GPa": 2.4, "kinetic_energy_and_motion": "V 70%, Si 30%; stretches V–Si"}, {"frequency_cm-1": 368, "symmetry": "A1g", "allowed_in": "Raman", "gruneisen_parameter": 1.45, "slope_cm-1_per_GPa": 2.6, "kinetic_energy_and_motion": "V 100%"}, {"frequency_cm-1": 428, "symmetry": "A2u", "allowed_in": "infrared", "gruneisen_parameter": 1.32, "slope_cm-1_per_GPa": 2.8, "kinetic_energy_and_motion": "Si 84%, V 16%; stretches V–Si"}, {"frequency_cm-1": 440, "symmetry": "B2u", "allowed_in": "neither Raman nor infrared", "gruneisen_parameter": 1.59, "slope_cm-1_per_GPa": 3.4, "kinetic_energy_and_motion": "Si 67%, V 33%; stretches V–Si"}], "bulk_modulus_GPa": 203, "percent_change_of_axes_for_1_percent_of_volume": {"a": 0.4, "c": 0.2}}, "ground_state": {"method": "r²SCAN", "program": "dft", "energy_above_hull_meV_per_atom": 36, "magnetic_order": "none"}, "notes_on_the_results": {"notes": ["If it's really a metal, free electrons largely hide the infrared lines.", "A separate calculation of its harmonic spectrum, by frozen waves, found no imaginary mode at its own wavevectors."]}, "run_times": {"this_property": ["r²SCAN relaxation in a fixed cell, 5 runs (12 atoms, 600 k-points): from 9 s (2 steps) to 14 s (4 steps) on 16 vCPUs (AMD EPYC), summing to 54 s.", "r²SCAN DFPT Γ-point phonons with their ground state, 3 runs (12 atoms, 600 k-points): 11 to 15 min each on 16 vCPUs (AMD EPYC), summing to 39 min.", "Together these used 11 vCPU-hours."]}}